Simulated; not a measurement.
{"formula": "Fe4Ni5Rh4", "space_group": "I4/m", "property": "Bader charges", "method": {"name": "r²SCAN, with Bader's analysis of the density", "program": "our DFT code", "known_error": "In our tests on over 100 crystals, our DFT code's and VASP's mean charges of an element differed by 0.01 e in the median, and by about 0.3 e at most, in perchlorates, where our DFT code's match a calculation with all the electrons."}, "notes": ["Sites are numbered by element in the order of the structure's list, and are given only where an element's atoms differ by 0.05 e or more.", "A Bader charge is not an oxidation state: in a salt it's usually smaller, and in an alloy it also counts how the atoms share the space.", "Our own script averages the atoms' charges, and gives any maximum of the density on a bond between two like atoms of a non-metal or metalloid to those atoms.", "Electrons between the atoms, as in an electride, count as an atom's unless the density has a maximum there.", "The remaining notes are on the crystal's structure and ground state.", "r²SCAN puts the magnetic metals Cr, Fe and Co too low in energy beside many of their compounds, so one that has been made can seem unstable, most of all where that element is among its competing phases.", "r²SCAN can give a metal moments that are too large, or that the real one lacks, and can choose the wrong order."], "caution": "The crystal's structure or ground state is in some doubt; see the notes after the results.", "structure": {"cell": {"a": 9.268, "c": 3.699}, "sites": [["Fe", "8h", 0.143, 0.2224, 0], ["Ni", "2a", 0, 0, 0], ["Ni", "8h", 0.3177, 0.4568, 0], ["Rh", "8h", 0.0906, 0.6208, 0]], "relaxed_in": "r²SCAN", "starting_structure": "a calculated one from the Alexandria database"}, "values": {"mean_charges_e": {"Fe": 0.58, "Ni": -0.12, "Rh": -0.44}, "charges_of_unlike_sites_e": {"Ni1": -0.21, "Ni2": -0.09}, "mean_basin_volumes_Å3": {"Fe": 10.3, "Ni": 11.3, "Rh": 15.3}}, "ground_state": {"method": "r²SCAN", "program": "our DFT code", "energy_above_hull_meV_per_atom": 54, "magnetic_order": "ferromagnetic"}, "notes_on_the_results": {"notes": ["The remaining notes are on the crystal's structure and ground state.", "The ground state leaves out spin–orbit coupling, which is strong on Rh, and can change or remove the moments, and with them the order and any gap."]}, "run_times": {"this_property": ["Our DFT code, r²SCAN single point with Bader charges (13 atoms, 648 k-points, spin-polarised): 57 s on 16 vCPUs (AMD EPYC)."]}}